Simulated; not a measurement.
{"formula": "NiPtAu2", "space_group": "R3m", "property": "magnetic ground state among collinear orders", "method": {"name": "r²SCAN", "program": "dft", "known_error": "On metals of V to Ni other than oxides and halides in our tests, it told rightly whether a magnet has a net moment or is an antiferromagnet in 82 of 96, made strong magnets' net moments 14% too large on average, and gave moments to 13 of 22 that have no magnetic order. Its competing phases and elements may have used any of our builds. Put on one zero, their energies agreed within 0.13 meV per atom in nine of ten, but about one magnetic run in fifty ended in another state."}, "notes": ["The moments are spins alone, and a site's is that within a sphere whose radius is about 0.4 of its atom's shortest bond.", "The values with spin–orbit coupling rest on a further run, with no atom moved and the spins started along c. All the others leave it out.", "Plain r²SCAN's moments in the antiferromagnetic metals that we tested were about right where the measured ones are large, but 1 to 2 μB too high where those are about 2 μB or less. Plain r²SCAN also gives moments, small or large, to many metals that have no magnetic order."], "caution": "Some of these results are doubtful; see the notes after them.", "values": {"magnetic_order": "antiferromagnetic", "kind_of_order_is_decided_in_this_method": true, "net_moment_μB_per_formula_unit": 0.0, "site_moments_μB": {"Ni": [1.07, -1.07], "Pt": [0.27, -0.27]}, "with_spin_orbit": {"sizes_of_spin_moments_μB": {"Ni": 1.04, "Pt": 0.26}}, "without_it_on_the_same_k_points": {"sizes_of_spin_moments_μB": {"Ni": 1.07, "Pt": 0.3}}, "list_of_orders": [{"order": "the ground state's order (spins opposed in none of the Ni–Ni pairs at 2.83 Å, none at 4.89 Å and all at 9.14 Å)", "energy_meV_per_magnetic_atom": -10.6}, {"order": "parallel spins", "energy_meV_per_magnetic_atom": 0}, {"order": "spins opposed in 1/3 of the Ni–Ni pairs at 2.83 Å, 2/3 at 4.89 Å and 5/6 at 9.14 Å", "energy_meV_per_magnetic_atom": 39}, {"order": "spins opposed in 2/3 of the Ni–Ni pairs at 2.83 Å, 2/3 at 4.89 Å and 1/3 at 9.14 Å", "energy_meV_per_magnetic_atom": 61}]}, "structure": {"cell": {"a": 2.815, "c": 27.182}, "sites": [["Ni", "3a", 0, 0, 0], ["Pt", "3a", 0, 0, 0.2609], ["Au", "3a", 0, 0, 0.504], ["Au", "3a", 0, 0, 0.7444]], "relaxed_in": "r²SCAN", "starting_structure": "a calculated one from the Alexandria database"}, "ground_state": {"method": "r²SCAN", "program": "dft", "energy_above_hull_meV_per_atom": 77}, "notes_on_the_results": {"notes": ["By their coarse meshes of k-points, the list's energies can be several meV off.", "Spins are parallel out to 8.44 Å, and opposed in all of the Ni–Ni pairs at 9.21 Å and in all at 9.63 Å. The spins form alternating (001) layers, 9.1 Å apart.", "This is the lowest state found from seven collinear starts. The list's distances and energies, per Ni, are from rougher runs with fewer k-points, on the structure relaxed from parallel spins. With the two compared states relaxed and with the full k-points, this state lies 7.2 meV per Ni below parallel spins. The list leaves out further states, from +94 up."]}}